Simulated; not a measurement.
{"formula": "TaPt3", "space_group": "P2_1/m", "property": "relaxed structure and ground state", "method": {"name": "r²SCAN+D4", "program": "dft", "in_general": "The crystal is relaxed with density functional theory in a plane-wave PAW code, using r²SCAN+D4, with spin. That is r²SCAN, a meta-GGA functional, with the D4 correction for dispersion forces. DFT starts from a learned potential's guess (PET-MAD or PET-OMat) where that lies near the starting structure, and from the starting structure too where the guess goes far. A few collinear magnetic orders are tried wherever a moment survives, and the relaxation keeps the starting symmetry unless such an order lowers it. All this is at 0 K, for perfectly ordered crystals, without zero-point energy, spin–orbit coupling or a Hubbard U. D4 adds an attraction between pairs of atoms, whose strength goes by their elements, their numbers of neighbours and their estimated charges, and a term for triples. For many elements the pairs' strength can change abruptly with the number of neighbours, which put steps of up to 40 meV per atom in the energies of their measured crystals as we scaled the cells. Such steps turned up with Be, Na, Mg, K, Ca, Cr, Mn, Fe, Co, Ni, Rb, Sr, Tc, Ru, Pd, In, Sn, Cs, Ba, Eu, Re, Os, Tl and Pb, though seldom with some of them. Smaller ones, of up to about 7 meV per atom, also turned up with some of the other elements, most often Mo and W."}, "values": {"volume_Å3_per_atom": 15.5, "density_g_per_cm3": 20.53, "formation_energy_eV_per_atom": -0.766, "band_gap_eV": 0.0, "magnetic_order": "none"}, "structure": {"cell": {"a": 4.882, "b": 5.553, "c": 9.304, "beta": 100.59}, "sites": [["Ta", "2e", 0.1213, 0.25, 0.3776], ["Ta", "2e", 0.2874, 0.25, 0.8728], ["Pt", "2e", 0.7076, 0.25, 0.1282], ["Pt", "2e", 0.8921, 0.25, 0.6243], ["Pt", "4f", 0.2087, 0.0013, 0.1228], ["Pt", "4f", 0.38, -0.0013, 0.6258]], "relaxed_in": "r²SCAN+D4", "starting_structure": "a measured one from the Crystallography Open Database", "before_relaxation": {"space_group": "P2_1/m", "cell": {"a": 4.869, "b": 5.537, "c": 9.267, "beta": 100.59}, "sites": [["Ta", "2e", 0.125, 0.25, 0.375], ["Ta", "2e", 0.2917, 0.25, 0.875], ["Pt", "2e", 0.7083, 0.25, 0.125], ["Pt", "2e", 0.875, 0.25, 0.625], ["Pt", "4f", 0.2083, 0, 0.125], ["Pt", "4f", 0.375, 0, 0.625]]}}, "measured": ["Measured at an unlisted temperature: a = 4.869 Å, b = 5.537 Å, c = 9.267 Å and β = 100.59° (Transactions of the Metallurgical Society of AIME 233, 855, 1965; COD 1523695). The relaxed volume is 1.0% larger. In the measured cell, the relaxed fractional coordinates put every atom within 0.09 Å of its measured place."], "notes_on_the_results": {"notes": ["Relaxed TaPt₃: space group P2_1/m, 16 atoms in the primitive cell, 15.50 Å³ per atom, 20.53 g/cm³", "Neighbours: Ta1 has 12 Pt at 2.73 to 2.84 Å [anticuboctahedron]. Ta2 has 12 Pt at 2.73 to 2.84 Å [cuboctahedron]. Pt1 has 8 Pt at 2.77 to 2.82 Å and 4 Ta (3 at 2.78 and 1 at 2.84 Å) [cuboctahedron]. Pt2 has 4 Ta (2 at 2.73 and 2 at 2.78 Å) and 8 Pt at 2.76 to 2.87 Å [anticuboctahedron]. Pt3 has 8 Pt at 2.76 to 2.86 Å and 4 Ta at 2.79 to 2.84 Å [cuboctahedron]. Pt4 has 8 Pt at 2.76 to 2.87 Å and 4 Ta (1 at 2.79, 2 at 2.80 and 1 at 2.81 Å) [anticuboctahedron]. The shortest Ta–Ta distance is 3.91 Å.", "Formation energy: −0.766 eV per atom, from bcc Ta (space group Im-3m) and fcc Pt (space group Fm-3m).", "Magnetism: no moments. No lower state came from starting with parallel spins.", "Band gap (r²SCAN+D4): none, so it is a metal. The density of states at the Fermi level, averaged over about 0.1 eV, is 0.32 per eV per atom."]}, "run_times": {"this_calculation": ["The learned potential PET-MAD, first guess at the structure, which DFT may not use (16 atoms): 11 s on 4 vCPUs (AMD EPYC).", "r²SCAN+D4 single point, 2 runs (16 atoms): 18 s (140 k-points, light settings) and 32 s (36 k-points, spin-polarised) on 4 vCPUs (Intel Xeon).", "r²SCAN+D4 single point, 3 runs (16 atoms): from 8 s to 39 s (both of those: 140 k-points, spin-polarised, light settings) on 16 vCPUs, summing to 59 s.", "r²SCAN+D4 relaxation, 2 runs (16 atoms, 5 steps): 22 s (405 k-points) and 34 s (168 k-points) on 16 vCPUs.", "r²SCAN+D4 single point with band energies (16 atoms, 192 k-points, bands at 261 k-points): 24 s on 16 vCPUs (AMD EPYC).", "Together these used 41 vCPU-minutes."]}}